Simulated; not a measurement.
{"step": "H in a bond of the channel → H on the interface's O, in a cell of charge +1", "site": "one of the stack's own O atoms", "place": "0.3 Å into the Si₀.₇₅Ge₀.₂₅ from interface 1, strained Si₀.₇₅Ge₀.₂₅(001) under SiO₂", "stack": "SiO₂ on strained Si₀.₇₅Ge₀.₂₅(001)", "series": ["a proton that crosses the interface in a stack of SiO₂ on strained Si₀.₇₅Ge₀.₂₅(001)"], "model": "The clean cell has 208 atoms and is 10.9 × 10.9 Å in the plane. It repeats 18 Å of Si₀.₇₅Ge₀.₂₅ and 12 Å of amorphous SiO₂, with no vacuum. In the plane the Si₀.₇₅Ge₀.₂₅ has r²SCAN's lattice constant of Si (a = 5.444 Å). The alloy is ordered, but its atoms that bond to the film's anions are all Si, and so are those that bear H. Its band edges are those of a 16-atom cell of another order, which in r²SCAN lay within 0.06 eV (about 10% of the gap) of the mean of six random 64-atom ones. The film is one small, fully bonded network of about 2.2 g/cm³, which stands in for the glass. The channel's atoms with one, two and three bonds to O number 2, 5 and 2 at interface 1, and 2, 5 and 0 at interface 2. The cell has the bonds of a model of SiO₂ on Si(001). That is one of 48 networks that were annealed by switching bonds under a model of springs, with six H atoms on chosen sorts of site. The learned potential PET-MAD relaxed the lowest, and r²SCAN chose among eight for a low energy, a clean gap, a small field in the channel and a usual density. The cell was aged until 47 anneals and pushes with PET-MAD proposed nothing that r²SCAN put 0.01 eV lower. r²SCAN then relaxed its atoms and its period. A real interface has many local structures, and this is only one. The disorder of so small a cell leaves a built-in field of about 0.5 V/nm in the film, in HSE06, which shifts its levels with depth. The alloy's order has two planes of pure Si and two of half Ge in turn, which a trend with depth will follow. The three planes beside interface 2 have no Ge.", "method": "Plane-wave PAW DFT in our DFT code, with waves that fade out about a cutoff of 510 eV and end at 561, the one k-point (¼, ¼, ¼) and 0.01 eV of Gaussian smearing. A model of springs sketched routes for this step, with its possible partners and the sides from which they meet. A learned potential followed those, and proposed 3 routes. The meta-GGA r²SCAN took a single point at each one's top, and relaxed the ends of each, with all atoms free in a fixed lattice. It ran a climbing-image nudged elastic band of five inner images on 3 of them, and the one with about the lowest top is given, with a preference for the named bonds and for low ends. The screened hybrid HSE06 then relaxed that route's ends and band again. The values in the double range-separated hybrid HISS are single points on HSE06's structures. A charge's periodic images are removed by this study's own solution of Komsa and Pasquarello's model for layered dielectrics. A band edge is the bulk's in the same functional, lined up by the potential in its layer. Every functional's start, top and end were solved with a search for lower electronic states. This is one step at one site of one model, and another mechanism can be lower. The energies have no vibrations, tunnelling or temperature.", "known_errors": "Against 10 measured activation energies of H₂'s reaction with dangling bonds and of the H's loss, with zero-point terms, HSE06 was 0.35 eV off on average (16% of their size). That missed our marks, but beat predicting no change between like cases. The others' mean misses were: HISS 0.36 eV (17%), r²SCAN 0.39 eV (18%). At the Si and Ge of a channel, its barriers counted from H₂ in the gas were on average 0.33 eV too low (21%), and its energies to free an H atom 0.48 eV too high (18%). Some of the measured barriers count from H₂ dissolved in the oxide, which could move that first error by 0.1 eV (6%) either way. Those are all in Si, SiGe, SiC or SiO₂, and no other material's, passivant's or step's energy was checked. In 162 cases drawn at random, a wider search from another seed found a top over 0.1 eV lower in r²SCAN for 11, by up to 1.05 eV (65% of its barrier). In 124 cases, VASP's r²SCAN barrier on the same structures differed by 0.01 eV on average (0.9%).", "notes": ["In HSE06 the path passes a well of at least 0.31 eV, so it is more than one step, and only one of its tops was climbed."], "conventions": "The reaction energy is the end's less the start's. Each is this route's own local minimum, with the reactants or the products side by side, and their lowest form can lie well under it. Atoms keep their numbers in the clean stack, but for added ones and the site's own H, which follow those, and z runs across the layers. Each near atom is given in one periodic image, so a bond may cross the cell's edge. An IAO charge is an atom's charge in our DFT code's intrinsic atomic orbitals. This thin cell's gap is wider than the bulk's, so it can hold a carrier on atoms that it would leave in a thick layer.", "bonds_in_HSE06": {"broken": ["Si89–H209", "Si104–H209"], "formed": ["Si89–Si104", "O144–H209"]}, "barrier_eV": {"HSE06": 1.7, "HISS": 1.9, "r²SCAN": 1.74}, "reverse_barrier_eV": {"HSE06": 1.53, "HISS": 1.69, "r²SCAN": 1.45}, "reaction_energy_eV": {"HSE06": 0.17, "HISS": 0.21, "r²SCAN": 0.29}, "agreement_of_the_functionals": {"spread_of_the_barrier": "0.20 eV, or 12% of HSE06's barrier", "all_give_the_reaction_energy_one_sign": true}, "paths": {"HSE06": {"distance_along_it_angstrom": [0.0, 1.38, 2.89, 4.44, 5.53, 6.63, 7.7], "uncorrected_energy_eV": [0.0, 0.51, 0.2, 1.7, 0.87, 0.27, 0.13], "lengths_angstrom": {"Si89–Si104": [3.02, 2.91, 2.33, 2.33, 2.34, 2.32, 2.33], "Si89–H209": [1.61, 1.55, 1.6, 1.94, 2.55, 3.26, 3.89], "Si104–H209": [1.59, 1.63, 2.67, 2.09, 2.16, 2.29, 2.39], "O144–H209": [2.56, 2.18, 3.02, 1.36, 0.98, 0.98, 0.98]}}, "r²SCAN": {"distance_along_it_angstrom": [0.0, 1.26, 2.54, 3.75, 5.48, 5.96, 6.98], "uncorrected_energy_eV": [0.0, 0.46, 0.29, 1.74, 0.6, 0.4, 0.27], "lengths_angstrom": {"Si89–Si104": [3.03, 2.97, 2.33, 2.34, 2.33, 2.32, 2.33], "Si89–H209": [1.61, 1.57, 1.61, 1.93, 3.01, 3.33, 3.91], "Si104–H209": [1.59, 1.62, 2.47, 2.05, 2.25, 2.29, 2.39], "O144–H209": [2.56, 2.21, 2.7, 1.34, 0.98, 0.98, 0.99]}}}, "hydrogen's_vibrations_in_r²SCAN": {"moving_atoms_with_all_others_held": ["H209"], "harmonic_modes_per_cm": {"start": [655, 939, 1987], "top": ["1302i", 860, 932], "end": [514, 1138, 3315]}, "zero_point_energy_to_add_eV": {"barrier": {"H": -0.111, "D": -0.078}, "reverse_barrier": {"H": -0.197, "D": -0.139}, "reaction_energy": {"H": 0.086, "D": 0.061}}}, "rates": {"about": "Estimates as (kT/h) exp(−barrier/kT), with any zero-point term above, and with no entropy or tunnelling. They are for atoms that already lie as at that end, so the supply of a reactant isn't in them. A barrier under 0.15 eV has none, nor has a path with no top between its ends, or an end that is held or that lies over a dip. The isotope ratio is from the harmonic partition functions of the modes above. An error of 0.1 eV is a factor of 18 at 125 °C, and of 6 at 400 °C.", "forward at 125 °C": {"log10_per_second": {"HSE06": -7.2, "HISS": -9.7, "r²SCAN": -7.7}, "spread_in_decades": 2.5, "rate_over_that_with_D_for_every_moving_H": 2.7}, "forward at 400 °C": {"log10_per_second": {"HSE06": 1.3, "HISS": -0.2, "r²SCAN": 1.0}, "spread_in_decades": 1.5, "rate_over_that_with_D_for_every_moving_H": 1.9}, "reverse at 125 °C": {"log10_per_second": {"HSE06": -4.0, "HISS": -6.0, "r²SCAN": -2.9}, "spread_in_decades": 3.1, "rate_over_that_with_D_for_every_moving_H": 5.6}, "reverse at 400 °C": {"log10_per_second": {"HSE06": 3.2, "HISS": 2.0, "r²SCAN": 3.8}, "spread_in_decades": 1.8, "rate_over_that_with_D_for_every_moving_H": 2.8}}, "electrons_in_HSE06": {"gap of Si₀.₇₅Ge₀.₂₅, eV": 0.91, "start": {"iao_charges": {"H209": -0.18, "Si89": 0.77, "Si104": 1.28, "O144": -0.87}}, "top": {"iao_charges": {"H209": 0.24, "Si89": 0.52, "Si104": 0.99, "O144": -0.8}, "localised orbitals over the valence edge of Si₀.₇₅Ge₀.₂₅": [{"eV": 0.81, "spin": "both", "filling": 0.0, "largest_shares": {"Si89": 0.1, "H209": 0.08, "Si83": 0.06, "Si94": 0.06}}]}, "end": {"iao_charges": {"H209": 0.43, "Si89": 0.49, "Si104": 0.93, "O144": -0.72}}}, "ends_in_HSE06": {"start": [{"atom": "H209", "bonds_angstrom": {"Si104": 1.588, "Si89": 1.609}, "bond_angles_degrees": [141.8]}, {"atom": "Si89", "bonds_angstrom": {"O107": 1.605, "H209": 1.609, "Si83": 2.284, "Si86": 2.305}, "bond_angles_degrees": [91.9, 102.8, 108.9, 109.4, 116.9, 122.6]}, {"atom": "Si104", "bonds_angstrom": {"H209": 1.588, "O196": 1.606, "O144": 1.608, "Si96": 2.274}, "bond_angles_degrees": [97.9, 104.6, 106.3, 112.3, 115.0, 117.9]}, {"atom": "O144", "bonds_angstrom": {"Si104": 1.608, "Si101": 1.663}, "bond_angles_degrees": [146.2]}], "end": [{"atom": "H209", "bonds_angstrom": {"O144": 0.979}}, {"atom": "Si89", "bonds_angstrom": {"O107": 1.631, "Si83": 2.313, "Si104": 2.332, "Si86": 2.334}, "bond_angles_degrees": [103.0, 104.8, 107.5, 111.9, 112.4, 116.7]}, {"atom": "Si104", "bonds_angstrom": {"O196": 1.63, "O144": 1.819, "Si96": 2.3, "Si89": 2.332}, "bond_angles_degrees": [99.0, 106.8, 107.1, 109.8, 110.1, 123.3]}, {"atom": "O144", "bonds_angstrom": {"H209": 0.979, "Si101": 1.813, "Si104": 1.819}, "bond_angles_degrees": [110.8, 113.5, 134.2]}]}, "near_atoms_in_HSE06_angstrom": {"start": {"H209": [1.22, -1.42, 0.47], "O144": [-0.92, -0.53, 1.54], "Si89": [1.77, -0.57, -0.78], "Si86": [0.25, 0.76, -1.89], "Si104": [-0.13, -1.88, 1.17], "Si101": [-2.03, 0.6, 1.04], "Si94": [-0.93, 2.09, -0.38], "O107": [2.67, 0.36, 0.17], "Si97": [2.4, 1.44, 1.36], "O197": [1.9, 0.6, 2.65], "O196": [0.52, -2.58, 2.46], "Si96": [-1.08, -3.31, -0.32], "O171": [-2.54, 1.44, 2.33], "Ge93": [-3.73, -0.56, -0.2], "Si73": [1.76, 2.15, -3.07], "Si83": [3.11, -2.07, -1.86], "Si138": [1.64, 0.63, 4.25], "O173": [0.05, 0.58, 4.63], "Si75": [1.65, -3.36, -3.11], "O174": [-3.36, -1.63, 3.37], "Si131": [1.3, -3.86, 3.14], "Ge103": [-2.37, -4.33, 1.44], "Si74": [4.51, -0.54, -3.01], "O190": [2.63, -4.2, 2.3], "Si122": [-0.69, -0.34, 5.76], "O169": [-2.24, -0.6, 5.47], "O179": [0.08, -1.76, 5.78]}, "top, those over 0.1 Å from the start": {"H209": [0.0, 0.0, 0.0], "O144": [-0.68, -0.37, 1.11], "Si89": [1.69, -0.81, -0.49], "Si86": [0.25, 0.72, -1.79], "Si104": [0.18, -1.86, 0.94], "Si101": [-2.05, 0.67, 0.95], "Si94": [-0.98, 2.19, -0.44], "O107": [2.66, 0.26, 0.24], "O196": [0.61, -2.52, 2.36], "O171": [-2.44, 1.4, 2.35]}, "end, those over 0.1 Å from the start": {"H209": [-0.66, -0.28, 2.59], "O144": [-0.89, -0.52, 1.66], "Si89": [1.62, -0.7, -0.54], "Si104": [0.19, -1.79, 0.95], "Si101": [-2.08, 0.67, 0.98], "O196": [0.69, -2.5, 2.32], "Si83": [3.03, -2.04, -1.79], "O173": [0.0, 0.47, 4.52]}}, "other_routes_in_r²SCAN": ["Its top lies 0.01 eV over the given one's.", "Its top lies 0.11 eV over the given one's."], "run_times": ["r²SCAN relaxation in our DFT code (208 atoms): 37 s on 16 vCPUs (AMD EPYC).", "r²SCAN single point with a search for lower states in our DFT code, 4 runs (208 to 209 atoms): 97 to 168 s each on 16 vCPUs (AMD EPYC, AMD EPYC 9755).", "sketches of the reaction's routes from a model of springs: 4 s on 2 vCPUs (AMD EPYC).", "searches for saddles and their ends with a learned potential, and not DFT (209 atoms): 13 s on one shared H100.", "r²SCAN single point in our DFT code, 3 runs (209 atoms): 24 to 62 s each on 16 vCPUs (AMD EPYC, AMD EPYC 9755).", "r²SCAN relaxation of a reaction's end in our DFT code, 6 runs (209 atoms): 49 to 224 s each on 16 vCPUs (AMD EPYC, Intel Xeon).", "r²SCAN elastic band in our DFT code, 3 runs (209 atoms): 686 to 840 s each on 16 vCPUs (AMD EPYC, Intel Xeon).", "HSE06 relaxation in our DFT code (208 atoms): 221 s on 16 vCPUs (AMD EPYC).", "HSE06 single point with a search for lower states in our DFT code (208 atoms): 34 s on one H100.", "HSE06 relaxation of a reaction's end in our DFT code, 2 runs (209 atoms): 239 to 369 s each on 16 vCPUs (AMD EPYC, Intel Xeon).", "HSE06 elastic band in our DFT code (209 atoms): 1,362 s on 32 vCPUs (AMD EPYC).", "HSE06 single point with a search for lower states in our DFT code, 3 runs (209 atoms): 464 to 813 s each on 32 vCPUs (AMD EPYC, Intel Xeon).", "HISS single point with a search for lower states in our DFT code, 3 runs (209 atoms): 397 to 1,539 s each on 32 vCPUs (AMD EPYC, Intel Xeon).", "HISS single point with a search for lower states in our DFT code (208 atoms): 58 s on one H200.", "r²SCAN displacements of hydrogen in our DFT code, 3 runs (209 atoms): 154 to 644 s each on 16 vCPUs (AMD EPYC, Intel Xeon)."]}